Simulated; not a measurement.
{"what": "The passage of one Ar atom from the gas through graphene with a six-atom hole (one ring) whose 6 rim atoms each carry one H.", "series": ["Gases through graphene with a six-atom hole (one ring) whose 6 rim atoms each carry one H (the gas changes)", "Ar through openings in graphene (the opening changes)", "Ar through sheets with a six-atom hole (one ring) whose 6 rim atoms each carry one H (the sheet changes)"], "method": "Plane-wave PAW DFT in VASP 6.6.1, with Gaussian smearing of 0.05 eV, and a correction of the energy for the cell's dipole. Structures, and every value that names no other method, are from r²SCAN+rVV10 on a shifted 2×2 k-mesh, at its own lattice constant. Structures, paths and vibrations are on quicker settings (450 eV, coarser grids and softer datasets), and the values under energies are single points at 500 eV. At each minimum and top the next lower total moment was tried too. So was the next higher, if the free guest and the empty sheet have that much, if moments were opposed, or if the gap for turning a spin was under 1.2 eV. Where a low-lying state had two or more unpaired electrons on separate atoms, one start with those opposed was tried as well. The values of HSE06+D3(BJ), rev-vdW-DF2, RPBE+D3(0) are single points at those structures, from r²SCAN+rVV10's lowest spin state and any of another total within 0.4 eV, and not their own minima or saddles. D3 is added by the library dftd3, with no three-body term. Each value under energies includes the change that r²SCAN+rVV10 gave on a shifted 4×4 k-mesh. The periodic cell is neutral, with one guest, and the sheet free-standing, with no substrate or field. Spin is collinear, with no spin–orbit coupling. Energies are static, with no zero-point or thermal terms, except where they say so.", "search": "The learned potential PET-MAD-S 1.6 proposed the structures. It relaxed the gas from 36 random places and turns within the sheet, each at a fixed height and within 3.0 Å of the defect's middle, and from ten above it. From 2 of the lowest of those in which the gas and the sheet stayed whole, it pulled the gas out to both sides, which gave 2 whole ways through. r²SCAN+rVV10 followed the lowest from end to end, by our own optimiser: each image was relaxed across the path, with a spring to its proposed place, and the saddles of any highest humps were then converged with no spring. A saddle's order was tested only in the gas's own vibrations. Minima were relaxed in r²SCAN+rVV10 with every atom free and the cell fixed. No way was tried on which the gas comes out in pieces or changes atoms with the sheet, and reactions weren't searched for, so a lower route or minimum may exist.", "lab_check": "This kind missed four of its five marks against measurements, in r²SCAN+rVV10, one of them only for want of two rates. The barriers out of bilayer silica's cage for Ar, Kr and Xe are 1% under, 11% over and 22% over those that we infer from release temperatures on Ru (Zhong et al., Adv. Funct. Mater. 29, 1806583), so their rise from Ar to Xe is 57% too steep. Ten wells on graphene are 19% deeper in all than values scaled from graphite's, and neon's twice as deep. Three wells' heights are within 4%. Of twelve measured limits on rates through perfect sheets, ten are met, and for two we have no rate. We found no measured barrier for a known vacancy, boundary or hole, so those are unchecked.", "known_errors": "The search can miss a lower path or minimum. Eight random cases were searched again, harder and from another seed: seven gave the same within 2 meV, and one a top 16% higher. In cells 1.8 times as large, three cases on graphene and h-BN had tops and wells within 7%. The other functionals are at the main one's lattice constant, so part of their spread is strain. In graphene and h-BN, RPBE gains about 0.8 eV for each Å by which the sheet's bonds lengthen in all, which can be most of a low barrier, and rev-vdW-DF2 a third of that. On the chalcogenides that turns the relaxations' noise into up to 0.01 eV, or all of helium's well. ", "definitions": "Energies count from the free, relaxed gas and the empty sheet, unless they say otherwise. The path runs from above the sheet to below it. A height is that of the gas's centre of mass over the sheet's middle plane, as that lies about the opening. A well is a minimum in which the gas is whole, and none of its atoms lies within 1.2 times their covalent radii's sum of one of the sheet's. A minimum that fails that test counts as bonded, but for a noble gas's. The energy that is simply called the well's is that of the lowest before the path's first hump, or where the faces are alike, of any deeper one after its last, whose mirror image would come first. One within the opening is any between the first and last humps, and can lie outside the sheet. The contacts are the shortest, and the tightest for the atoms' covalent radii, and needn't be whole shells. An element's widening is the mean move, away from the gas and within the sheet's plane, of its atom that is nearest to the gas and any up to 0.3 Å further.", "empty_sheet": {"cell": "C66H6", "lattice_constant_A": 2.456, "faces_are_alike": true, "widest_straight_channel_radius_to_the_nuclei_A": 1.81, "buckling_A": 0.01, "cell_moment_muB": 0, "about": "It was relaxed from the lowest form that an earlier search, in our DFT code, had found from starts near the plain cut. One whose atoms have hopped to other sites could be lower.", "largest_move_as_the_opening_relaxed_A": 0.12}, "free_gas": {"moment_muB": 0}, "energies": {"top_over_the_free_gas_eV": {"r²SCAN+rVV10": 2.18, "HSE06+D3(BJ)": 2.3, "rev-vdW-DF2": 2.09, "RPBE+D3(0)": 2.04}, "well_over_the_free_gas_eV": {"r²SCAN+rVV10": -0.142, "HSE06+D3(BJ)": -0.12, "rev-vdW-DF2": -0.113, "RPBE+D3(0)": -0.114}, "top_over_the_well_eV": {"r²SCAN+rVV10": 2.32, "HSE06+D3(BJ)": 2.42, "rev-vdW-DF2": 2.21, "RPBE+D3(0)": 2.16}}, "agreement": {"top_over_the_free_gas": "The 4 functionals span 0.26 eV (12% of r²SCAN+rVV10's value), and agree on the sign.", "well_over_the_free_gas": "The 4 functionals span 0.029 eV (20% of r²SCAN+rVV10's value), and agree on the sign."}, "the_gas's_vibrations_per_cm": {"about": "Harmonic, with the sheet held still, and negative where imaginary. Those under about 100 are within the noise.", "at_the_top": [243, 267], "along_the_path": -110}, "what_zero_point_energy_would_add_to_the_top_eV": 0.032, "rates": {"about": "Passages a second through one opening, from the gas at 1 bar, by harmonic transition-state theory with no tunnelling: the prefactor times exp(−top/kT). The prefactor has the ideal gas's free energy, and its vibrations and zero-point energy, free and at the top, with the sheet held still and soft or imaginary modes taken as at least 50 cm⁻¹. It counts one saddle, however many alike there are, and assumes that the opening is empty, so it's rough, by a factor of ten or more. A method whose rate would exceed that at which the gas arrives at the channel is left out.", "at_25_C": {"the_gas's_entropy_J_per_mol_K": 155, "log10_of_arrivals_per_s": 8.4, "log10_of_the_prefactor_per_s": 5.6, "log10_of_the_rate_per_s": {"r²SCAN+rVV10": -31.3, "HSE06+D3(BJ)": -33.3, "rev-vdW-DF2": -29.8, "RPBE+D3(0)": -28.9}, "spread_in_decades": 4.4}, "at_400_C": {"the_gas's_entropy_J_per_mol_K": 172, "log10_of_arrivals_per_s": 8.2, "log10_of_the_prefactor_per_s": 5.8, "log10_of_the_rate_per_s": {"r²SCAN+rVV10": -10.5, "HSE06+D3(BJ)": -11.4, "rev-vdW-DF2": -9.9, "RPBE+D3(0)": -9.5}, "spread_in_decades": 1.9}}, "well_before_the_top": {"height_A": 2.49, "from_the_axis_A": 0.07, "closest_contacts_A": ["Ar to H 3.08", "Ar to H 3.09", "Ar to H 3.09", "Ar to H 3.10", "Ar to H 3.11", "Ar to H 3.11"], "bader_charge_e": 0.0, "largest_move_of_a_sheet_atom_A": 0.06, "cell_moment_muB": 0}, "top_of_the_path": {"height_A": 0.0, "from_the_axis_A": 0.0, "closest_contacts_A": ["Ar to H 2.10", "Ar to H 2.10", "Ar to H 2.10", "Ar to H 2.10", "Ar to H 2.26", "Ar to H 2.26"], "bader_charge_e": 0.0, "widening_A": {"H": 0.12}, "largest_move_of_a_sheet_atom_A": 1.17, "cell_moment_muB": 0, "energy_of_deforming_the_sheet_alone_eV": 0.85}, "path": {"about": "In r²SCAN+rVV10 on the quicker settings and the coarser mesh, with the smearing's entropy. Here energies count from the first image, in which the gas is already near the sheet, at about -0.11 eV from the free gas. The images include the saddles that were climbed. The others are only roughly relaxed, on springs, and can lie a few per cent over those. Of two humps that mirror each other only one was climbed.", "images_height_A": [3.0, 2.46, 2.05, 1.53, 0.99, 0.47, 0.0, -0.41, -0.92, -1.44, -1.95, -2.46, -3.0], "images_eV": [0.0, -0.03, 0.02, 0.28, 0.91, 1.79, 2.27, 1.92, 1.01, 0.36, 0.04, -0.03, 0.0], "saddles": [{"height_A": 0.0, "eV": 2.27}]}, "structures": {"about": "Cartesian positions in Å, from r²SCAN+rVV10, of the guest and then of 24 of the sheet's atoms about its way.", "cell": [[14.737, 0.0, 0.0], [-7.368, 12.762, 0.0], [0.0, 0.0, 14.0]], "empty": ["C -1.22 3.56 0.00", "C 0.00 2.89 0.00", "C 2.47 -2.83 0.00", "C 2.50 -1.45 0.00", "C 2.50 1.45 0.00", "C 3.69 0.72 0.00", "C 1.22 3.56 0.00", "C 2.47 2.83 0.00", "C 3.69 -0.72 0.00", "C -3.69 0.72 0.00", "C -2.47 -2.83 0.00", "C -1.22 -3.56 0.00", "C -3.69 -0.72 0.00", "C -2.50 -1.45 0.00", "C -2.50 1.45 0.00", "C -2.47 2.83 0.00", "C 0.00 -2.89 0.00", "C 1.22 -3.56 0.00", "H -1.57 -0.91 0.00", "H -1.57 0.91 0.00", "H 0.00 1.81 0.00", "H 1.57 0.91 0.00", "H 1.57 -0.91 0.00", "H 0.00 -1.81 0.00"], "well_before_the_top": ["Ar 0.02 -0.07 2.48", "C -1.22 3.56 0.02", "C 0.00 2.89 0.02", "C 2.47 -2.83 -0.03", "C 2.50 -1.45 -0.04", "C 2.50 1.45 0.00", "C 3.69 0.72 -0.01", "C 1.22 3.56 0.02", "C 2.47 2.83 0.01", "C 3.69 -0.72 -0.02", "C -3.69 0.72 0.00", "C -2.47 -2.83 -0.02", "C -1.22 -3.56 -0.03", "C -3.69 -0.72 -0.01", "C -2.51 -1.45 -0.03", "C -2.50 1.45 0.00", "C -2.47 2.83 0.01", "C 0.00 -2.89 -0.04", "C 1.22 -3.56 -0.03", "H -1.57 -0.91 -0.05", "H -1.57 0.91 0.00", "H 0.00 1.82 0.02", "H 1.57 0.91 -0.01", "H 1.57 -0.91 -0.06", "H 0.00 -1.81 -0.06"], "top_of_the_path": ["Ar 0.00 0.00 0.00", "C -1.23 3.57 -0.60", "C 0.00 2.95 -0.83", "C 2.50 -2.84 0.48", "C 2.57 -1.45 0.48", "C 2.57 1.45 -0.48", "C 3.70 0.72 -0.12", "C 1.23 3.57 -0.60", "C 2.50 2.84 -0.48", "C 3.70 -0.72 0.12", "C -3.70 0.72 -0.12", "C -2.50 -2.84 0.48", "C -1.23 -3.57 0.60", "C -3.70 -0.72 0.12", "C -2.57 -1.45 0.48", "C -2.57 1.45 -0.48", "C -2.50 2.84 -0.48", "C 0.00 -2.96 0.83", "C 1.23 -3.58 0.60", "H -1.72 -0.89 0.81", "H -1.72 0.89 -0.81", "H 0.00 1.94 -1.17", "H 1.72 0.89 -0.80", "H 1.72 -0.89 0.81", "H 0.00 -1.94 1.17"]}, "run_times": ["r²SCAN+rVV10 relaxations of the perfect sheet's unit in VASP, at eight lattice constants (2 atoms): 292 s on 8 vCPUs (AMD EPYC).", "r²SCAN+rVV10 relaxation in VASP, with any trials of other spin states, 5 runs (72 to 73 atoms): 612 to 3,951 s each on 16 vCPUs (AMD EPYC, Intel Xeon).", "a search for resting places and paths, by the learned potential PET-MAD-S 1.6 (73 atoms): 471 s on 8 vCPUs (AMD EPYC).", "r²SCAN+rVV10 relaxation of one image across its path, in VASP, 13 runs (73 atoms): 228 to 731 s each on 16 vCPUs (AMD EPYC, Intel Xeon).", "r²SCAN+rVV10 search for a saddle in VASP, with the guest's vibrations and any trials of other spin states there (73 atoms): 1,286 s on 16 vCPUs (AMD EPYC).", "single points in VASP, with any trials of other spin states, by r²SCAN+rVV10, rev-vdW-DF2, RPBE+D3(0), 3 runs (72 to 73 atoms): 2,180 to 3,471 s each on 16 vCPUs (AMD EPYC, Intel Xeon).", "single points in VASP, with any trials of other spin states, by r²SCAN+rVV10, HSE06+D3(BJ), 3 runs (72 to 73 atoms): 1,112 to 1,302 s each on 32 vCPUs (AMD EPYC).", "single points in VASP, with any trials of other spin states, by r²SCAN+rVV10 (72 atoms): 457 s on 16 vCPUs (Intel Xeon).", "single points in VASP, with any trials of other spin states, by r²SCAN+rVV10, rev-vdW-DF2, RPBE+D3(0) (1 atoms): 249 s on 8 vCPUs (AMD EPYC).", "single points in VASP, with any trials of other spin states, by r²SCAN+rVV10, HSE06+D3(BJ) (1 atoms): 208 s on 8 vCPUs (AMD EPYC).", "single points in VASP, with any trials of other spin states, by r²SCAN+rVV10 (1 atoms): 88 s on 8 vCPUs (AMD EPYC)."]}